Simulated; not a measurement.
{"guest": "Ni", "face": "Mo(110)", "about": "Ni in place of Mo, from the face inwards. That bears on whether it gathers at the face of a growing film of Mo, or is buried in it. The face was cut from the crystal with a = 3.15 Å.", "method": "Plane-wave PAW DFT in VASP 6.6.1, with its usual datasets at 450 eV. rev-vdW-DF2 made the structures, from the proposals of the learned potential PET-MAD. RPBE, BEEF-vdW and r²SCAN+rVV10 are single points on those, with all lengths scaled to each one's own lattice. The face is an ideal one, in a small cell with no other defect, and energies are electronic unless they say otherwise. The slab is Mo48, 11.1 Å thick with its lowest 16 atoms held, in a cell of 0.56 nm² by 24.6 Å. Its k-mesh is 3×3 for structures and 5×5 for energies, which are extrapolated from a Gaussian smearing of 0.2 eV, and have a dipole correction. The slab's runs have no spin, and each state was tested for a magnet from one start in rev-vdW-DF2. Against rev-vdW-DF2's, lengths are +0.9% in RPBE, +0.6% in BEEF-vdW, +0.0% in r²SCAN+rVV10. The guest is counted from ferromagnetic solid Ni, and the atom that it replaces from solid Mo.", "search": "One Mo atom was replaced in each of 3 of its planes. At each site, PET-MAD relaxed 32 starts up to 1.5 Å off the site, and DFT the lowest one or two that stayed within 2.4 Å of it and left the other atoms on theirs. Any structure in which whole planes of the film had slid was set aside, even if lower, since these values are for the unfaulted film. The guest may be lower between the atoms, on top of the face, or where a neighbour has filled the site, none of which is sought here, and nor is any barrier.", "known_errors": ["Our check against measurements, mostly quoted ones, had only lone atoms in pure metals, with no halogen and only two on a lattice site. It added the interstitials' zero-point energies. For the deepest H's energy against the enthalpy of solution in the bulk, in 14 cases (H), rev-vdW-DF2 was off by a mean 0.11 eV (24% of their mean size), and by 21% in the changes between them, which met our mark. The first figure is 42% in RPBE, 52% in BEEF-vdW and 23% in r²SCAN+rVV10. For the face's state against the deepest, beside the enthalpy of segregation, in 15 cases (C, S, Si and H), rev-vdW-DF2 was off by a mean 0.29 eV (23% of their mean size), and by 56% in the changes between them, which missed our mark. The first figure is 25% in RPBE, 25% in BEEF-vdW and 30% in r²SCAN+rVV10. Those on a lattice site were off by 0.70 eV (50%) and 0.75 eV (79%), against measurements that we had marked beforehand as weak.", "In random samples, the differences between a case's states and tops moved by a mean 0.01 eV (1% of their mean size) and at most 0.10 eV, in 174 cases, with two more k-points each way in rev-vdW-DF2. Lone atoms' formation energies then moved by a mean 0.01 eV (1% of their mean size) and at most 0.14 eV, in 171 cases. The Bader charges' grid wasn't tested.", "Our DFT code, a second code with its own datasets, differed on the energies between states and tops by a mean 0.02 eV (1% of their mean size) and at most 0.14 eV, in 122 cases, and in r²SCAN+rVV10 by a mean 0.02 eV (1% of their mean size) and at most 0.15 eV, in 122 cases. It didn't repeat the formation energies.", "On lattice sites, a larger slab moved those differences in rev-vdW-DF2 by a mean 0.11 eV (13% of their mean size) and at most 0.53 eV, in 18 cases, and the formation energies by a mean 0.09 eV (5% of their mean size) and at most 0.59 eV, in 20 cases.", "Between the atoms, a larger slab moved those differences in rev-vdW-DF2 by a mean 0.08 eV (4% of their mean size) and at most 0.37 eV, in 9 cases, and the formation energies by a mean 0.05 eV (4% of their mean size) and at most 0.20 eV, in 9 cases.", "With three times the starts, on the same potential, 1 of 119 states and 1 of 15 tops were new or over 0.05 eV lower."], "sites": [{"site_under_the_outermost_atoms_Å": 0.0, "the_guest_lies": "in the site", "formation_energy_eV": {"rev-vdW-DF2": -0.04, "RPBE": -0.06, "BEEF-vdW": -0.09, "r²SCAN+rVV10": 0.11, "range": "0.20 eV, of values near zero", "signs": "differ"}, "energy_over_that_at_4.4_Å_eV": {"rev-vdW-DF2": -0.88, "RPBE": -0.87, "BEEF-vdW": -0.92, "r²SCAN+rVV10": -0.9, "range": "0.05 eV, 6% of their mean size", "signs": "agree"}, "in_rev-vdW-DF2": {"move_off_the_site_Å": 0.18, "height_over_the_clean_face's_outermost_atoms_Å": -0.18, "nearest_neighbours_Å": {"Mo": [2.55, 2.55, 2.77, 2.77, 2.77, 2.77, 2.91, 2.91]}, "bader_charge_e": -0.49, "largest_move_of_a_film_atom_Å": 0.05, "it_and_its_neighbours_Å": "Ni 0.00 0.00 -0.18; Mo -1.31 0.93 -2.16; Mo 1.31 -0.93 -2.16; Mo 2.60 0.93 -0.01; Mo 0.01 2.77 -0.01; Mo -2.60 -0.93 -0.01; Mo -0.01 -2.77 -0.01; Mo -1.26 -1.79 -2.10; Mo 1.27 1.79 -2.10"}}, {"site_under_the_outermost_atoms_Å": 2.1, "the_guest_lies": "in the site", "formation_energy_eV": {"rev-vdW-DF2": 0.78, "RPBE": 0.77, "BEEF-vdW": 0.78, "r²SCAN+rVV10": 0.93, "range": "0.16 eV, 20% of their mean size", "signs": "agree"}, "energy_over_that_at_4.4_Å_eV": {"rev-vdW-DF2": -0.07, "RPBE": -0.05, "BEEF-vdW": -0.06, "r²SCAN+rVV10": -0.07, "range": "0.02 eV, of values near zero", "signs": "agree"}, "in_rev-vdW-DF2": {"move_off_the_site_Å": 0.1, "height_over_the_clean_face's_outermost_atoms_Å": -2.23, "nearest_neighbours_Å": {"Mo": [2.67, 2.67, 2.72, 2.72, 2.72, 2.72, 2.76, 2.76, 3.01, 3.01, 3.05, 3.05, 3.1, 3.1]}, "bader_charge_e": -0.39, "largest_move_of_a_film_atom_Å": 0.14, "it_and_its_neighbours_Å": "Ni 0.00 0.00 -2.23; Mo -1.29 0.91 -4.38; Mo 1.29 -0.91 -4.38; Mo 0.00 2.72 -2.13; Mo -2.56 -0.91 -2.13; Mo 2.56 0.91 -2.13; Mo 0.00 -2.72 -2.13; Mo -1.33 0.94 0.00; Mo 1.33 -0.94 0.00; Mo -1.23 -1.75 -0.11; Mo 1.24 1.75 -0.11; Mo 1.27 1.79 -4.35; Mo -1.27 -1.79 -4.35; Mo -2.53 1.79 -2.15; Mo 2.53 -1.79 -2.15"}}, {"site_under_the_outermost_atoms_Å": 4.4, "the_guest_lies": "in the site", "formation_energy_eV": {"rev-vdW-DF2": 0.85, "RPBE": 0.81, "BEEF-vdW": 0.84, "r²SCAN+rVV10": 1.01, "range": "0.20 eV, 23% of their mean size", "signs": "agree"}, "in_rev-vdW-DF2": {"move_off_the_site_Å": 0.07, "height_over_the_clean_face's_outermost_atoms_Å": -4.44, "nearest_neighbours_Å": {"Mo": [2.69, 2.69, 2.73, 2.73, 2.73, 2.73, 2.77, 2.77, 3.06, 3.06, 3.11, 3.11, 3.14, 3.14]}, "bader_charge_e": -0.41, "largest_move_of_a_film_atom_Å": 0.08, "it_and_its_neighbours_Å": "Ni 0.00 0.00 -4.44; Mo -1.30 0.92 -6.61; Mo 1.30 -0.92 -6.61; Mo 0.00 2.73 -4.39; Mo -2.57 -0.91 -4.39; Mo 2.57 0.91 -4.39; Mo 0.00 -2.73 -4.39; Mo -1.29 0.91 -2.17; Mo 1.29 -0.91 -2.17; Mo 1.27 1.79 -6.57; Mo -1.26 -1.79 -6.57; Mo -2.54 1.79 -4.39; Mo 2.54 -1.80 -4.39; Mo 1.27 1.79 -2.20; Mo -1.27 -1.79 -2.20"}}], "run_times": ["rev-vdW-DF2 single points on a crystal at several volumes in VASP, 2 runs (1 atoms): 353 to 356 s each on 16 vCPUs (AMD EPYC).", "RPBE single points on a crystal at several volumes in VASP, 2 runs (1 atoms): 25 to 41 s each on 16 vCPUs (AMD EPYC).", "BEEF-vdW single points on a crystal at several volumes in VASP, 2 runs (1 atoms): 380 to 420 s each on 16 vCPUs (AMD EPYC).", "r²SCAN+rVV10 single points on a crystal at several volumes in VASP, 2 runs (1 atoms): 94 to 106 s each on 16 vCPUs (AMD EPYC).", "a search with the learned potential PET-MAD, 4 runs (48 atoms): 31 to 58 s each on 16 vCPUs (AMD EPYC, Intel Xeon).", "rev-vdW-DF2 relaxation of a slab in VASP, with the learned potential PET-MAD choosing the steps, 5 runs (48 atoms): 668 to 1,265 s each on 16 vCPUs (AMD EPYC, Intel Xeon).", "rev-vdW-DF2 single point on a slab in VASP, with Bader's charges by critic2, 4 runs (48 atoms): 809 to 1,237 s each on 16 vCPUs (AMD EPYC, Intel Xeon).", "RPBE, BEEF-vdW and r²SCAN+rVV10 single points on a slab in VASP, 4 runs (48 atoms): 2,709 to 4,160 s each on 16 vCPUs (AMD EPYC, Intel Xeon).", "rev-vdW-DF2 test for spin in VASP, 4 runs (48 atoms): 1,898 to 3,074 s each on 16 vCPUs (AMD EPYC)."]}